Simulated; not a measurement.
{"material": "PtSeTe on PtSSe", "family": "stacked monolayers of transition-metal dichalcogenides", "design": {"first": "PtSSe", "second": "PtSeTe"}, "what": "The band offsets of one monolayer on another. The barrier for an electron is the second sheet's conduction edge less the first's, and for a hole the first's valence edge less the second's. Where a sheet's two faces are of different elements, the one named last faces the other sheet. A polar sheet's free structure may be given either way up. No sheet's stability was tested. Structures are Cartesian, in Å.", "method": "Each free sheet is relaxed in r²SCAN+rVV10 within its structure type, after a rough relaxation in PBEsol. Its band edges against the vacuum are HSE06's, with r²SCAN's shift by spin–orbit coupling. A slightly strained common cell, relaxed in r²SCAN+rVV10, adds the dipole that joining makes. It stands for a twisted or incommensurate stack, on which the spacing and binding depend. The sheets' mixing of states and screening of each other are left out, as are excitons, and an alloy is one ordered cell. All is in VASP, without spin polarisation.", "check_against_measurements": {"summary": "Five measured barriers for electrons, all between dichalcogenides of Mo, W or Pt, were missed by 0.07 eV on average, and the difference between two that share a sheet by 0.13 eV, against 0.29 for predicting no change. Three are differences of excitons' energies that neglect their binding, so are probably too small (Baranowski 2017, Catanzaro 2023, Zhao 2024), one is converted from a valence offset (Li 2021, with Goryca 2019's gaps), and the only one from tunnelling spectra was missed by 0.26 eV (Zhang 2025). No polar sheet, no sheet of Zr, Hf or Pd, and no gap or binding energy was checked.", "properties": {"barrier for electrons": {"bar": "missed, with only five measured junctions and four independent changes, where it asks for six of each (their error in a change was 0.13 eV, against 0.29 for predicting none)", "least_change_taken_as_resolved": "0.3 eV"}}, "failed": {"barrier for holes": "an error in a change of 1.12 eV, against a bar of 0.35 and 1.07 for predicting no change, mostly through three doubtful measurements among nine"}}, "caution": "Some of these results are doubtful; see the notes after them.", "first": {"name": "PtSSe", "formula": "PtSeS", "structure_type": "octahedra, like CdI₂", "edges_against_the_facing_vacuum_eV": {"r2SCAN": {"valence": -5.9, "conduction": -4.115}, "HSE06": {"valence": -6.179, "conduction": -3.911}, "HSE06_with_spin_orbit_shift": {"valence": -6.042, "conduction": -3.931}}, "edges_in_this_cell's_zone": ["Γ", "0.45 Å⁻¹ from Γ"], "gap_eV": 2.111, "least_direct_gap_eV": 2.29, "vacuum_rise_from_far_to_facing_side_eV": -0.744, "before_relaxing": {"symbols": ["S", "Pt", "Se"], "cell": [[3.4463, 0.0, 0.0], [-1.72315, 2.984583, 0.0], [0.0, 0.0, 16.970596]], "positions": [[-0.0, 1.989722, 7.0], [0.0, 0.0, 8.359818], [1.72315, 0.994861, 9.970596]]}, "relaxed": {"symbols": ["S", "Pt", "Se"], "cell": [[3.606292, 0.0, 0.0], [-1.803146, 3.12314, 0.0], [0.0, 0.0, 16.576884]], "positions": [[-0.0, 2.082093, 7.0], [-0.0, 0.0, 8.224162], [1.803146, 1.041047, 9.576884]]}}, "second": {"name": "PtSeTe", "formula": "PtTeSe", "structure_type": "octahedra, like CdI₂", "edges_against_the_facing_vacuum_eV": {"r2SCAN": {"valence": -4.976, "conduction": -3.849}, "HSE06": {"valence": -5.115, "conduction": -3.682}, "HSE06_with_spin_orbit_shift": {"valence": -4.844, "conduction": -3.713}}, "edges_in_this_cell's_zone": ["Γ", "0.82 Å⁻¹ from Γ"], "gap_eV": 1.131, "least_direct_gap_eV": 1.656, "vacuum_rise_from_far_to_facing_side_eV": -0.883, "before_relaxing": {"symbols": ["Se", "Pt", "Te"], "cell": [[3.6608, 0.0, 0.0], [-1.8304, 3.170346, 0.0], [0.0, 0.0, 17.188142]], "positions": [[-0.0, 2.113564, 7.0], [0.0, 0.0, 8.444454], [1.8304, 1.056782, 10.188142]]}, "relaxed": {"symbols": ["Se", "Pt", "Te"], "cell": [[3.832608, 0.0, 0.0], [-1.916304, 3.319136, 0.0], [0.0, 0.0, 16.727501]], "positions": [[-0.0, 2.212757, 7.0], [-0.0, 0.0, 8.309944], [1.916304, 1.106379, 9.727501]]}}, "alignment": "type II, with electrons in PtSSe and holes in PtSeTe, 1.05 eV apart", "barriers_from_first_into_second_eV": {"electron": 0.08, "hole": -1.06}, "stack": {"principal_strains": [[0.0106, 0.0106], [-0.0103, -0.0103]], "spacing_A": 3.629, "rigid_binding_meV_per_A2": 14.89, "rise_of_second_sheet_by_the_dipole_eV": -0.138, "before_relaxing": {"symbols": ["S", "Pt", "Se", "S", "Pt", "Se", "S", "Pt", "Se", "S", "Pt", "Se", "S", "Pt", "Se", "S", "Pt", "Se", "S", "Pt", "Se", "S", "Pt", "Se", "S", "Pt", "Se", "S", "Pt", "Se", "S", "Pt", "Se", "S", "Pt", "Se", "S", "Pt", "Se", "Se", "Pt", "Te", "Se", "Pt", "Te", "Se", "Pt", "Te", "Se", "Pt", "Te", "Se", "Pt", "Te", "Se", "Pt", "Te", "Se", "Pt", "Te", "Se", "Pt", "Te", "Se", "Pt", "Te", "Se", "Pt", "Te", "Se", "Pt", "Te", "Se", "Pt", "Te"], "cell": [[13.14032, 0.0, 0.0], [-6.570159, 11.379851, 0.0], [0.0, 0.0, 22.733385]], "positions": [[-1.51619, 9.045523, 7.0], [-3.032381, 10.504478, 8.224162], [-3.537778, 8.46194, 9.576884], [2.021588, 8.17015, 7.0], [0.505398, 9.629105, 8.224162], [1e-06, 7.586567, 9.576884], [5.559366, 7.294777, 7.0], [4.043176, 8.753732, 8.224162], [3.537779, 6.711194, 9.576884], [9.097145, 6.419403, 7.0], [7.580954, 7.878359, 8.224162], [7.075558, 5.835821, 9.576884], [-0.505397, 5.54403, 7.0], [-2.021587, 7.002985, 8.224162], [-2.526984, 4.960448, 9.576884], [3.032382, 4.668657, 7.0], [1.516191, 6.127612, 8.224162], [1.010794, 4.085075, 9.576884], [6.57016, 3.793284, 7.0], [5.05397, 5.252239, 8.224162], [4.548573, 3.209701, 9.576884], [10.107939, 2.917911, 7.0], [8.591748, 4.376866, 8.224162], [8.086351, 2.334328, 9.576884], [0.505397, 2.042538, 7.0], [-1.010794, 3.501493, 8.224162], [11.62413, 1.458955, 9.576884], [4.043175, 1.167164, 7.0], [2.526985, 2.62612, 8.224162], [2.021588, 0.583582, 9.576884], [7.580954, 0.291791, 7.0], [6.064763, 1.750746, 8.224162], [-1.010793, 11.08806, 9.576884], [4.548573, 10.796269, 7.0], [9.602542, 0.875373, 8.224162], [2.526986, 10.212687, 9.576884], [-5.053969, 9.920896, 7.0], [0.0, 0.0, 8.224162], [6.064764, 9.337314, 9.576884], [4.690107, 7.756568, 15.733385], [3.595081, 9.653209, 14.423441], [2.500054, 7.756567, 13.005884], [7.975187, 5.859926, 15.733385], [6.880161, 7.756567, 14.423441], [5.785134, 5.859925, 13.005884], [-1.880053, 7.756568, 15.733385], [-2.975079, 9.653209, 14.423441], [-4.070106, 7.756567, 13.005884], [1.405027, 5.859926, 15.733385], [0.31, 7.756567, 14.423441], [-0.785026, 5.859925, 13.005884], [4.690107, 3.963284, 15.733385], [3.59508, 5.859926, 14.423441], [2.500054, 3.963283, 13.005884], [7.975187, 2.066642, 15.733385], [6.88016, 3.963284, 14.423441], [5.785134, 2.066642, 13.005884], [11.260267, 0.17, 15.733385], [10.16524, 2.066642, 14.423441], [9.070214, 0.17, 13.005884], [-1.880053, 3.963284, 15.733385], [-2.97508, 5.859926, 14.423441], [9.070214, 3.963283, 13.005884], [1.405027, 2.066642, 15.733385], [0.31, 3.963284, 14.423441], [-0.785026, 2.066642, 13.005884], [4.690107, 0.17, 15.733385], [3.59508, 2.066642, 14.423441], [2.500054, 0.17, 13.005884], [1.405027, 9.65321, 15.733385], [6.88016, 0.17, 14.423441], [-0.785026, 9.653209, 13.005884], [-5.165133, 9.65321, 15.733385], [0.31, 0.17, 14.423441], [5.785134, 9.653209, 13.005884]]}, "relaxed": {"symbols": ["S", "Pt", "Se", "S", "Pt", "Se", "S", "Pt", "Se", "S", "Pt", "Se", "S", "Pt", "Se", "S", "Pt", "Se", "S", "Pt", "Se", "S", "Pt", "Se", "S", "Pt", "Se", "S", "Pt", "Se", "S", "Pt", "Se", "S", "Pt", "Se", "S", "Pt", "Se", "Se", "Pt", "Te", "Se", "Pt", "Te", "Se", "Pt", "Te", "Se", "Pt", "Te", "Se", "Pt", "Te", "Se", "Pt", "Te", "Se", "Pt", "Te", "Se", "Pt", "Te", "Se", "Pt", "Te", "Se", "Pt", "Te", "Se", "Pt", "Te", "Se", "Pt", "Te"], "cell": [[13.14032, 0.0, 0.0], [-6.570159, 11.379851, 0.0], [0.0, 0.0, 22.939215]], "positions": [[-1.517148, 9.045013, 7.002093], [-3.031112, 10.505741, 8.205953], [-3.532725, 8.468196, 9.532653], [2.018856, 8.170777, 7.002666], [0.504836, 9.628423, 8.210624], [0.001138, 7.588344, 9.545977], [5.561616, 7.293481, 7.001821], [4.041476, 8.751461, 8.207308], [3.540845, 6.705906, 9.541843], [9.099766, 6.416731, 7.000234], [7.583078, 7.876738, 8.204561], [7.082162, 5.834068, 9.538567], [-0.504132, 5.543205, 7.003252], [-2.020252, 7.003019, 8.210229], [-2.528021, 4.961121, 9.543471], [3.033592, 4.671033, 7.001552], [1.515417, 6.12741, 8.212247], [1.005145, 4.08535, 9.541833], [6.571406, 3.793391, 7.000884], [5.054483, 5.252949, 8.209339], [4.547719, 3.211914, 9.542336], [10.106339, 2.914858, 7.001863], [8.593265, 4.375614, 8.209128], [8.084534, 2.332676, 9.54379], [0.504469, 2.04457, 7.001353], [-1.01197, 3.50243, 8.209699], [11.615872, 1.454416, 9.533474], [4.043082, 1.171629, 7.001426], [2.52644, 2.628996, 8.207612], [2.01693, 0.589206, 9.528385], [7.577692, 0.291804, 7.0], [6.063507, 1.751335, 8.20904], [-1.010588, 11.094046, 9.541109], [4.544773, 10.794385, 7.000574], [9.599898, 0.873833, 8.207428], [2.526104, 10.207477, 9.539243], [-5.052589, 9.920847, 7.000248], [-0.001371, 0.00016, 8.202551], [6.068149, 9.332105, 9.525525], [4.688174, 7.757265, 15.938242], [3.592953, 9.653866, 14.610597], [2.495336, 7.759164, 13.164421], [7.975541, 5.858938, 15.93652], [6.879743, 7.755456, 14.610895], [5.778322, 5.860034, 13.166302], [-1.879011, 7.754856, 15.938839], [-2.973386, 9.650559, 14.61086], [-4.073714, 7.750246, 13.17242], [1.404999, 5.860707, 15.939215], [0.310576, 7.756129, 14.609406], [-0.782916, 5.859502, 13.162605], [4.68991, 3.964345, 15.936375], [3.594366, 5.861105, 14.608542], [2.50272, 3.964435, 13.164408], [7.975266, 2.066959, 15.935555], [6.880538, 3.962682, 14.606408], [5.786946, 2.064387, 13.161786], [11.259899, 0.170516, 15.937403], [10.166387, 2.068188, 14.607937], [9.071044, 0.174841, 13.165696], [-1.878311, 3.963452, 15.937785], [-2.97433, 5.858462, 14.608577], [9.070036, 3.964726, 13.162053], [1.406434, 2.06879, 15.938223], [0.312205, 3.964538, 14.609936], [-0.778734, 2.073314, 13.171381], [4.690604, 0.168951, 15.936666], [3.598068, 2.067909, 14.608622], [2.506198, 0.165382, 13.176472], [1.403427, 9.652257, 15.938041], [6.880244, 0.17023, 14.606765], [-0.783775, 9.647048, 13.164813], [-5.164747, 9.652277, 15.938095], [0.310933, 0.17183, 14.611741], [5.780848, 9.656936, 13.179204]]}}, "notes_on_the_results": {"warnings": ["One barrier is too near zero for this method to settle the type of alignment."]}, "run_times": ["r²SCAN+rVV10 relaxation of a free sheet in VASP, on 9×9 k-points (3 atoms): 334 s on 16 vCPUs (Intel Xeon).", "r²SCAN and HSE06 bands of a free sheet in VASP, on 18×18 k-points (3 atoms): 274 s on 16 vCPUs (AMD EPYC).", "r²SCAN bands of a free sheet with spin–orbit coupling in VASP, on 36×36 k-points (3 atoms): 374 s on 16 vCPUs (Intel Xeon).", "r²SCAN+rVV10 relaxation of a free sheet in VASP, on 8×8 k-points (3 atoms): 278 s on 16 vCPUs (AMD EPYC).", "r²SCAN and HSE06 bands of a free sheet in VASP, on 12×12 k-points (3 atoms): 87 s on 16 vCPUs (Intel Xeon).", "r²SCAN bands of a free sheet with spin–orbit coupling in VASP, on 24×24 k-points (3 atoms): 518 s on 16 vCPUs (AMD EPYC).", "r²SCAN+rVV10 search for the stack's spacing in VASP, on 2×2 k-points (75 atoms): 2,209 s on 60 vCPUs (AMD EPYC).", "r²SCAN+rVV10 relaxation of the stack in VASP, on 2×2 k-points (75 atoms): 1,573 s on 60 vCPUs (AMD EPYC).", "r²SCAN+rVV10 energy and dipole of the stack in VASP, on 2×2 k-points (75 atoms): 445 s on 60 vCPUs (Intel Xeon).", "r²SCAN+rVV10 energy and dipole of the stack's lower sheet in VASP, on 2×2 k-points (39 atoms): 578 s on 60 vCPUs (AMD EPYC).", "r²SCAN+rVV10 energy and dipole of the stack's upper sheet in VASP, on 2×2 k-points (36 atoms): 472 s on 60 vCPUs (AMD EPYC)."]}